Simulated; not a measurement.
{"material": "amorphous SiO₂/largely crystalline HfO₂ with an oxide layer of 75% P and 25% Dy", "family": "dipole layers between amorphous silica and largely crystalline hafnia", "design": {"dopant": "Dy", "codopant": "P", "share": 75}, "added_cations_1e14_per_cm2": {"Dy": 1.81, "P": 5.44}, "method": "Learned potentials made this structure. NEP89 quenched the two films, and PET-MAD relaxed them, and then, with every mass set to 25 u, melted the middle of the stack at 5000 K, held it at 3200 K for 4.5 ps, cooled it to 1400 K in 9 ps and then to 100 K, and relaxed it. r²SCAN in our DFT code at 500 eV (PAW, Γ point, dipole correction) then relaxed it for up to 12 steps, towards 0.12 eV/Å. Atoms tagged 0 stayed where the potentials put them, and those tagged 2 moved as one body. The undoped stacks' and crystalline oxides' values were calculated beforehand in our DFT code, with the same PAW files. A threshold shift is the vacuum step of a blank, which is the same stack with a layer of HfO₂, less this stack's. The learned potential is poor for open 4f shells, so it melted Y in place of Dy, and only the DFT relaxation tells the two apart. There Dy is trivalent, with its 4f electrons held in the core, so their levels are left out of the gap. In trials with P alone, no chain of bonds joined the silica to the hafnia in 3 of 16 cells. The shift of such a cell is that of two separate faces with the oxide between them, and not of a bonded gate stack.", "check_against_measurements": "This method missed its check: for six elements, differences between mean shifts were 0.32 V off, where 0.25 was allowed and predicting no change gives 0.44. That supports a large change's direction, and not its size. The other quantities are unchecked. Measured with Dy alone, in other stacks: about −0.25 V from a 1 nm cap, of which an unknown share reached the interface (Van Elshocht et al., Journal of Vacuum Science and Technology B 27, 209, 2009). No measured shift was compared for P.", "limits": "There is no silicon channel, gate metal or fixed charge, and the layer was put at the interface by hand. The potentials have no explicit long-range electrostatics. PET-MAD's energies favour large dipoles more than r²SCAN's do, so it probably exaggerates differences between layers. The slab's free faces can set its gap. The melt's height is fixed by an assumed volume for each oxide, which the added thickness mostly repeats.", "note": "This is one small glass. Its step scatters from glass to glass by 0.6 to 1.2 V, depending on the layer, so only the mean of many is a prediction. A state's shares are as our DFT code divides it among the atoms, and another division would give other shares.", "caution": "Some of these results are doubtful; see the notes after them.", "zero_of_the_shifts": "The blank only adds HfO₂ to HfO₂, which should shift nothing, yet its vacuum step lies 0.26 ± 0.05 V from that of the stack with no layer, for an unknown cause. So the zero of these shifts is unsure by about that much, and those from the blank were mostly more negative than the measured ones.", "threshold_shift_of_all_cells_V": {"mean": -0.463, "standard_error": 0.103, "cells": 126, "mean_from_the_stack_with_no_layer": -0.189}, "r2SCAN": {"vacuum_step_hafnia_less_silica_eV": -1.663, "slab_gap_eV": 1.987, "highest_filled_state_shares": {"Si": 0.02, "O": 0.63, "Hf": 0.0, "P": 0.35, "Dy": 0.0}, "lowest_empty_state_shares": {"Si": 0.0, "O": 0.97, "Hf": 0.03, "P": 0.0, "Dy": 0.0}, "threshold_shift_V": -0.254, "largest_force_left_eV_per_angstrom": 2.963, "dopants": {"Dy": {"effective_coordination_number": 4.71, "oxygen_bond_angstrom": 2.22, "share_of_its_oxygens_on_Si": 0.3, "share_of_its_oxygens_on_Hf": 0.5}, "P": {"effective_coordination_number": 3.55, "oxygen_bond_angstrom": 1.533, "share_of_its_oxygens_on_Si": 0.23, "share_of_its_oxygens_on_Hf": 0.55}}, "Si_O_Si_bridges": 44, "oxygens_on_one_Si": 8, "O_O_bonds": 1}, "structure_from_the_learned_potentials": {"cell_angstrom": [10.5, 10.5, 30.0], "elements": "Si Si O O Si O Si O O O O O Si O O O Si O O O O Si O O Si O O O O O Si O O O O O O Si O O Si O O O Si O O O O O O Si O Si O O O Si O Si Si O Si Si Si Si Si O Si O Si O O O O Hf O Hf O O Hf O O Hf Hf Hf O Hf Hf O Hf O O O O O O O O Hf Hf O O O Hf Hf O Hf O O O O O Hf O O Hf Hf O O O Hf O O O O O Hf O O O Hf Hf O O O O Hf Hf Hf O O O O O P O P P O P O O O O O O O O O O O O Dy O O P P Dy O", "tags": "11101100101010010100111100111001100011101110011100100000011110100000011022212222111112112111122221212221221222112112221111211121112221221121212111111111111111111111111111", "positions_angstrom": [[9.149, 6.921, 11.6], [10.364, 2.733, 11.692], [10.44, 9.659, 11.798], [8.092, 8.083, 7.769], [0.076, 2.296, 8.975], [8.208, 7.953, 12.348], [3.524, 4.917, 7.794], [3.116, 3.634, 6.85], [0.921, 1.516, 11.65], [4.098, 6.416, 5.302], [6.986, 3.68, 10.474], [0.769, 2.7, 5.873], [0.575, 5.248, 13.405], [2.774, 8.664, 6.272], [2.64, 6.227, 7.435], [7.669, 1.441, 9.684], [5.498, 5.743, 5.935], [10.384, 3.341, 10.187], [1.29, 6.825, 5.347], [4.812, 10.078, 5.866], [3.878, 7.852, 9.662], [4.257, 6.373, 10.306], [9.51, 7.477, 10.096], [4.77, 10.035, 10.873], [6.309, 0.128, 6.061], [5.06, 5.32, 7.441], [2.225, 8.173, 13.449], [0.334, 3.84, 12.706], [3.54, 5.116, 9.442], [6.863, 2.955, 7.504], [2.055, 2.389, 6.829], [5.122, 2.072, 9.198], [2.147, 9.908, 10.394], [10.346, 6.828, 7.688], [1.585, 2.335, 8.388], [8.13, 5.674, 8.782], [9.643, 6.779, 16.282], [7.527, 8.518, 13.693], [6.341, 1.422, 11.938], [6.619, 6.899, 5.879], [0.72, 0.113, 10.8], [10.431, 0.73, 9.454], [3.792, 6.517, 11.843], [3.594, 10.123, 8.302], [2.75, 7.057, 6.041], [8.257, 5.594, 11.38], [5.866, 6.082, 10.203], [6.498, 9.607, 13.048], [6.418, 1.572, 5.301], [9.166, 7.465, 5.447], [8.739, 8.917, 14.682], [3.431, 10.082, 6.695], [10.021, 4.987, 5.936], [7.791, 7.989, 6.161], [2.642, 0.963, 6.331], [6.151, 4.342, 5.327], [6.517, 0.387, 7.646], [3.071, 6.838, 13.29], [10.376, 6.48, 12.577], [3.604, 9.464, 9.83], [7.452, 2.238, 11.101], [9.66, 3.036, 7.857], [7.263, 5.245, 10.156], [9.029, 7.041, 8.608], [10.364, 6.546, 6.077], [6.956, 3.012, 5.871], [6.589, 1.735, 8.531], [8.534, 3.008, 5.474], [9.867, 3.431, 6.282], [8.815, 2.284, 11.967], [5.476, 0.082, 12.284], [7.341, 9.453, 5.608], [6.0, 7.396, 24.692], [8.392, 9.145, 22.685], [3.192, 0.395, 24.64], [3.774, 5.412, 17.295], [5.671, 2.146, 22.881], [9.809, 0.392, 23.171], [6.0, 0.396, 24.693], [3.143, 9.146, 22.683], [9.212, 8.635, 16.894], [10.318, 10.364, 15.924], [2.442, 4.919, 18.895], [2.945, 1.831, 20.544], [1.362, 3.363, 18.09], [7.144, 9.145, 24.27], [8.633, 7.979, 18.814], [9.566, 2.182, 20.449], [4.558, 7.396, 23.166], [3.83, 2.446, 14.599], [3.547, 9.244, 20.329], [3.112, 2.125, 18.511], [4.938, 8.925, 15.478], [5.671, 5.645, 22.88], [3.142, 2.147, 22.683], [0.75, 0.392, 24.696], [3.142, 5.649, 22.684], [2.632, 3.827, 16.591], [8.44, 3.896, 24.645], [8.523, 5.887, 20.545], [1.896, 5.643, 24.271], [6.0, 3.897, 24.694], [0.421, 9.144, 22.883], [4.804, 5.963, 18.986], [7.145, 5.645, 24.271], [1.895, 2.143, 24.271], [4.223, 6.659, 14.477], [7.145, 2.144, 24.271], [0.75, 3.894, 24.699], [3.191, 3.895, 24.639], [5.289, 8.861, 18.958], [4.26, 7.449, 21.139], [8.392, 2.146, 22.686], [6.503, 7.188, 18.575], [5.88, 1.462, 17.378], [3.192, 7.396, 24.642], [9.808, 7.393, 23.171], [4.559, 3.896, 23.167], [4.488, 0.477, 20.986], [1.008, 2.687, 20.021], [7.221, 10.341, 19.906], [3.443, 5.704, 20.472], [0.42, 5.643, 22.884], [7.579, 5.402, 18.818], [9.75, 7.349, 21.091], [7.088, 7.326, 20.633], [0.42, 2.144, 22.886], [6.512, 10.235, 18.112], [4.046, 3.861, 21.036], [2.057, 0.122, 20.582], [0.752, 7.393, 24.696], [1.897, 9.142, 24.27], [9.808, 3.893, 23.172], [8.357, 2.5, 19.064], [8.441, 7.396, 24.645], [8.441, 0.394, 24.643], [7.147, 8.602, 17.069], [8.519, 9.053, 20.562], [4.56, 0.397, 23.168], [4.104, 2.261, 16.729], [5.67, 9.146, 22.88], [9.649, 0.248, 21.053], [8.392, 5.647, 22.686], [9.458, 4.099, 21.092], [8.245, 4.754, 15.967], [9.652, 0.995, 16.77], [8.77, 0.075, 17.719], [3.905, 2.336, 10.246], [9.642, 5.265, 16.155], [4.258, 0.351, 13.309], [1.997, 8.091, 18.22], [2.127, 5.544, 13.55], [5.199, 3.967, 16.98], [10.497, 4.985, 14.891], [0.274, 1.69, 17.549], [5.432, 6.661, 16.58], [8.73, 1.977, 16.104], [2.569, 7.097, 17.182], [4.288, 3.11, 11.421], [0.559, 8.433, 17.863], [6.612, 7.343, 14.419], [10.354, 4.594, 17.344], [2.173, 7.484, 19.672], [0.574, 9.514, 13.834], [2.838, 9.361, 18.353], [1.92, 0.725, 13.974], [5.294, 7.523, 15.275], [3.34, 1.003, 14.413], [7.327, 3.41, 17.425], [3.518, 0.468, 15.849]]}, "structure_after_r2SCAN": {"cell_angstrom": [10.5, 10.5, 30.0], "elements": "Si Si O O Si O Si O O O O O Si O O O Si O O O O Si O O Si O O O O O Si O O O O O O Si O O Si O O O Si O O O O O O Si O Si O O O Si O Si Si O Si Si Si Si Si O Si O Si O O O O Hf O Hf O O Hf O O Hf Hf Hf O Hf Hf O Hf O O O O O O O O Hf Hf O O O Hf Hf O Hf O O O O O Hf O O Hf Hf O O O Hf O O O O O Hf O O O Hf Hf O O O O Hf Hf Hf O O O O O P O P P O P O O O O O O O O O O O O Dy O O P P Dy O", "tags": "11101100101010010100111100111001100011101110011100100000011110100000011022212222111112112111122221212221221222112112221111211121112221221121212111111111111111111111111111", "positions_angstrom": [[9.07, 6.998, 11.54], [10.313, 2.784, 11.774], [10.479, 9.692, 11.796], [8.092, 8.083, 7.769], [0.095, 2.373, 9.01], [8.076, 8.066, 12.177], [3.524, 4.917, 7.794], [3.116, 3.634, 6.85], [0.905, 1.58, 11.856], [4.098, 6.416, 5.302], [7.028, 3.719, 10.385], [0.769, 2.7, 5.873], [0.45, 5.368, 13.359], [2.774, 8.664, 6.272], [2.64, 6.227, 7.435], [7.677, 1.437, 9.667], [5.498, 5.743, 5.935], [10.465, 3.39, 10.264], [1.29, 6.825, 5.347], [4.812, 10.078, 5.866], [3.864, 7.904, 9.68], [4.248, 6.405, 10.256], [9.518, 7.513, 10.067], [4.741, 10.123, 10.854], [6.309, 0.128, 6.061], [5.06, 5.32, 7.441], [2.007, 7.97, 13.38], [-0.047, 3.944, 12.868], [3.519, 5.144, 9.432], [6.863, 2.955, 7.504], [2.055, 2.389, 6.829], [5.102, 2.081, 9.187], [2.171, 10.034, 10.438], [10.346, 6.828, 7.688], [1.585, 2.335, 8.388], [8.13, 5.674, 8.782], [9.451, 7.405, 16.302], [7.444, 8.71, 13.492], [6.266, 1.608, 11.843], [6.619, 6.899, 5.879], [0.761, 0.228, 10.875], [10.438, 0.84, 9.576], [3.802, 6.505, 11.8], [3.594, 10.123, 8.302], [2.75, 7.057, 6.041], [8.197, 5.657, 11.381], [5.847, 6.111, 10.168], [6.494, 9.882, 12.964], [6.418, 1.572, 5.301], [9.166, 7.465, 5.447], [8.676, 9.066, 14.453], [3.431, 10.082, 6.695], [10.021, 4.987, 5.936], [7.791, 7.989, 6.161], [2.642, 0.963, 6.331], [6.151, 4.342, 5.327], [6.517, 0.387, 7.646], [2.938, 6.708, 13.155], [10.298, 6.597, 12.517], [3.589, 9.515, 9.832], [7.461, 2.297, 11.04], [9.66, 3.036, 7.857], [7.246, 5.292, 10.126], [9.029, 7.041, 8.608], [10.364, 6.546, 6.077], [6.956, 3.012, 5.871], [6.589, 1.735, 8.531], [8.534, 3.008, 5.474], [9.867, 3.431, 6.282], [8.788, 2.247, 11.937], [5.419, 0.286, 12.2], [7.341, 9.453, 5.608], [5.783, 8.078, 24.448], [8.175, 9.827, 22.441], [2.975, 1.077, 24.395], [3.558, 6.062, 16.985], [5.454, 2.828, 22.637], [9.592, 1.074, 22.926], [5.782, 1.078, 24.448], [2.925, 9.829, 22.438], [8.856, 9.368, 16.545], [9.848, 11.024, 15.564], [2.234, 5.501, 18.681], [2.71, 2.987, 20.232], [1.103, 4.018, 17.749], [6.926, 9.827, 24.025], [8.128, 8.982, 18.525], [9.232, 2.837, 20.273], [4.341, 8.078, 22.921], [3.343, 2.657, 14.521], [3.533, 9.692, 19.792], [2.935, 2.808, 18.262], [4.458, 9.11, 14.718], [5.454, 6.327, 22.636], [2.925, 2.829, 22.439], [0.533, 1.074, 24.451], [2.925, 6.331, 22.439], [2.41, 4.461, 16.338], [8.223, 4.578, 24.4], [8.243, 6.551, 20.34], [1.678, 6.325, 24.026], [5.782, 4.579, 24.45], [0.203, 9.826, 22.638], [4.533, 6.726, 18.69], [6.928, 6.327, 24.026], [1.678, 2.825, 24.026], [4.054, 6.629, 14.436], [6.927, 2.826, 24.026], [0.533, 4.576, 24.454], [2.973, 4.577, 24.394], [5.176, 9.674, 18.739], [4.113, 8.106, 20.857], [8.174, 2.829, 22.442], [6.348, 7.938, 18.22], [5.765, 2.267, 17.401], [2.974, 8.078, 24.397], [9.59, 8.075, 22.926], [4.342, 4.578, 22.922], [4.004, 1.185, 20.624], [0.771, 3.251, 19.75], [6.92, 11.175, 19.9], [3.231, 6.433, 20.176], [0.202, 6.325, 22.639], [7.404, 6.161, 18.505], [9.476, 8.018, 20.795], [6.854, 8.003, 20.345], [0.202, 2.826, 22.641], [6.527, 11.039, 17.931], [3.906, 4.552, 20.735], [2.445, 0.908, 20.462], [0.534, 8.075, 24.451], [1.679, 9.824, 24.025], [9.59, 4.575, 22.927], [8.101, 3.093, 18.851], [8.224, 8.078, 24.401], [8.224, 1.076, 24.399], [6.837, 9.504, 16.572], [8.273, 9.769, 20.35], [4.342, 1.079, 22.923], [3.973, 2.895, 16.506], [5.453, 9.828, 22.635], [9.551, 0.896, 20.77], [8.174, 6.33, 22.441], [9.271, 4.782, 20.835], [8.076, 5.422, 15.656], [9.417, 1.693, 16.488], [8.676, 0.817, 17.599], [3.897, 2.482, 10.203], [9.45, 5.912, 16.016], [4.242, 0.754, 13.194], [1.667, 8.718, 17.924], [2.062, 5.354, 13.311], [4.984, 4.636, 16.715], [10.505, 5.614, 14.907], [0.172, 2.339, 17.091], [5.221, 7.321, 16.348], [8.445, 2.696, 15.95], [2.136, 7.666, 16.899], [4.352, 3.302, 11.338], [0.248, 9.158, 17.718], [6.427, 7.598, 14.204], [10.023, 5.177, 17.266], [1.993, 8.162, 19.41], [0.573, 9.494, 13.79], [2.622, 9.943, 17.979], [2.074, 0.457, 14.339], [5.016, 7.821, 14.879], [3.415, 1.127, 14.469], [7.142, 4.172, 17.236], [4.093, 0.885, 15.833]]}, "notes_on_the_results": {"known_limit": "Where our DFT code holds a lanthanide's 4f shell in the core, it uses pslibrary's PAW files with an added f projector. That projector was set by agreement with VASP, so a repeat in VASP isn't wholly independent. "}, "run_times": ["melt and quench of 2 cells with the learned potential PET-MAD, 64 runs (170 atoms): 3,767 to 6,128 s each on 4 vCPUs (AMD EPYC).", "r²SCAN relaxation in our DFT code, 128 runs (170 atoms): 126 to 942 s each on 16 vCPUs (AMD EPYC, Intel Xeon).", "HSE06 single point in our DFT code, 4 runs (170 atoms): 458 to 932 s each on 16 vCPUs (AMD EPYC, Intel Xeon)."]}